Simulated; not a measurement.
{"title": "Selective deposition: MoOCl₄ [tetrachlorooxomolybdenum] on a layer of the inhibitor AcOH [acetic acid] on bare Mo(110)", "layer": {"each_molecule_binds_by": "AcOH → C₂H₃O* + O* + ½ H₂", "molecules_in_the_full_cell": 6, "molecules_per_nm2": 3.9, "note": "The layer is taken as given here, whether or not it would form and last at a process's temperature."}, "notation": "A star marks what is bound to the surface, and an inhibitor's group is written as its formula in square brackets.", "series": [{"series": "Selective deposition: MoOCl₄ [tetrachlorooxomolybdenum] on a layer of AcOH [acetic acid] on each surface", "what_changes": "the surface"}, {"series": "Selective deposition: each precursor on a layer of AcOH [acetic acid] on bare Mo(110)", "what_changes": "the precursor"}, {"series": "Selective deposition: MoOCl₄ [tetrachlorooxomolybdenum] on a layer of each inhibitor on bare Mo(110)", "what_changes": "the inhibitor"}], "method": {"slab": "The slab was cut from the bulk crystal, with 4 atomic layers. The lowest 2 are held at the bulk's places. Its pattern was then repeated in a wider cell. Learned potentials proposed the layer's packing. For this record DFT relaxed all but the 44 held atoms of the slab's 130 (Mo₈₈C₁₂H₁₈O₁₂), in a periodic cell of 12.96 by 13.34 Å at 117° (1.54 nm²) that is 25 Å high. Those atoms and that height are the full layer's.", "dft": "Plane-wave PAW DFT, with a cutoff of 540 eV (around which the plane waves fade out), a 2×2 mesh of k-points shifted from Γ by 0.5 and 0.5 of a step, Gaussian smearing of 0.2 eV and a dipole correction. Each gas is one molecule in a box, at the same cutoff. Structures were converged on r²SCAN+rVV10's own forces, to 0.05 eV/Å, or at worst 0.1, unless a doubt says otherwise, by our optimiser, in which a learned potential only chooses the next point. Each energy is then a single point with a search for lower electronic states, magnetic ones included. The values in optB88-vdW and rev-vdW-DF2 are such single points on r²SCAN+rVV10's structures, and not those methods' own minima or saddles.", "search": "The structures were proposed by the potential PET-MAD (PET-MAD-S 1.6, learned from r²SCAN without spin), with D3(BJ) added. For binding, the whole precursor was dropped on the layer from up to 32 starts, and the lowest were briefly annealed with the layer. A reaction's own start counts as bound too, unless the potential's way in to it has a hump that would hinder it. A lower start behind such a hump is noted, or listed as a reaction if it binds by over 1.8 eV. Each search's energies count from the lowest, in DFT, of a few forms of the layer alone, among them any lower one that it had itself made. These reactions were searched, unless a note says otherwise: the sort that is fastest on the clean face and up to two others, at the roomiest places that the layer leaves, and the likeliest of a few sorts of attack on the inhibitor. For each, the precursor was lowered into the layer from up to 32 starts, held with its bonds half made, and annealed. The lowest structures were climbed to saddles, or scanned along those bonds. Where the top was low, the precursor was also drawn back out by stages, to look for a higher point on its way in. DFT then converged the best path's top and its products, but didn't follow the path between them. A saddle has a negative curvature in DFT along the reacting bonds, and may have soft unstable motions besides. Where none was reached, the top is a structure that springs held, without the springs' energy, which can lie above or below the true saddle. Where the way in has a top too, the values are for the one whose free energy at 500 K is estimated to be higher, and each rate takes whichever is higher by its own method and temperature. A second learned potential also annealed some of the best structures, and its structure is used where DFT found that clearly lower. A lower pose or path, or another reaction altogether, may exist.", "warnings": "The optimiser's points go through the program's interface for dynamics, which can warn of a trajectory's energy whenever the search jumps to an unrelated structure. A real change of electronic state at a given structure shows against its single point, and is then listed as a doubt.", "states": "All of these are r²SCAN+rVV10's, unless a key names another method. An atom's number is its place in the cell, and a bonded neighbour is any atom within about 1.3 times the sum of the covalent radii, which at a saddle can be a mere contact. Energies count from the surface before the step, with any arriving gas far away. Atoms' moments are Hirshfeld's. The dipole is the whole cell's, and is positive where its positive end is on top. The room above a site is the mean distance to the inhibitors' nearest heavy atom from points 1.5, 3 and 4.5 Å above it, each counted up to 6 Å. Positions are those of the precursor and the atoms that hold it, with the vacuum along +z.", "rates": "Rates are by transition-state theory, from each named method's energies on r²SCAN+rVV10's structures, with a value for each temperature. The spread is the range of the methods' logarithms. rev-vdW-DF2 and optB88-vdW are close kin, so their agreement shows little. Gases are ideal, with their translation, rigid rotation, symmetry number and spin. Vibrations from the clean face are r²SCAN+rVV10's harmonic ones for the same sort of state without the inhibitor, so they leave out any entropy that crowding takes. Estimated vibrations come from a rule of ours, which turns a gas's rigid motions into soft vibrations and is fitted to calculated ones, so their prefactors are only typical ones. On 919 calculated states, most of them outside that fit, it misses the free energy's thermal part by 12% on average (about 13-fold in a rate at 280 °C), and by far more with bulky ligands, so it's shifted to match a like calculated state where there is one. Every site is taken to cover 0.2 nm², to match the calculated one, to ignore its neighbours and to trap each molecule that strikes it while it's empty. Desorption follows from that by detailed balance. “At once” marks a constant over kT/h, about 10¹³ s⁻¹, where this theory fails and no spread is given. A reaction's rate is how fast an unreacted site is converted for good, if that were its only reaction. A product can fall back until its by-product leaves, or until a further step uses it up, which is assumed to take a second. Only the time that a site spends unreacted is counted, so a rate can exceed that step's. A reaction with no barrier, whose product lies below the bound molecule, is taken straight from the gas, with no wait as that molecule, so its rate is an upper limit. The rate includes the wait for a molecule, so it can't exceed the collisions, and methods that all reach that limit may still differ on the barrier. Tunnelling, other conformers and a weakly bound molecule's free gliding are left out, so the spread isn't the whole error. These are single steps on an ideal face, and not rates of growth."}, "known_errors": ["A second check judged r²SCAN+rVV10's mean errors by pass marks that we fixed beforehand. Its measurements are mostly of small molecules, and its desorptions mostly of weakly bound ones, near 200 K. The 55 free-energy barriers to desorption from metals were 22% off, mostly too high, which passes, but is no better than guessing one value for all (rev-vdW-DF2 was 30% off, mostly too low, and misses). Without Au and Ag r²SCAN+rVV10's error is 32%, which would miss. The 31 on bare oxides and graphite were 18% off, which passes (rev-vdW-DF2 was 29% off, and misses). The 20 prefactors of desorption were 1.5 decades off, mostly too high, which only just passes, but is no better than guessing one value for all. The 16 free-energy barriers to a first reaction on metals were 26% off, mostly too low, which misses (rev-vdW-DF2 was 26% off, mostly too low, and misses). The 14 free-energy barriers to a layer's decomposition on metals were 51% off, mostly too high, which misses, and is no better than guessing one value for all (rev-vdW-DF2 was 50% off, and misses). The worst was four times too high, in a perfect layer that left its fragments no free site, and 3 more layers gave no value. The 10 chances that a precursor reacts at a collision were 4.2 decades off, too high in 8, which misses, and is no better than guessing one value for all (rev-vdW-DF2 was 4.0 decades off, too high in 8, and misses). About half of those references are our estimates from the dose that saturates a face, whereas the calculation is for its best site. The 12 chances that H₂ or CH₄ reacts at a collision with a metal were 1.6 decades off, too high in 12, which passes (rev-vdW-DF2 was 1.0 decades off, too high in 10, and passes). The 43 full layers' densities were 27% off, which misses. On metals the outcome was right for 42 of 43 molecules that react on heating, and 18 of 27 that leave whole, which misses. Another 5 of its slowest cases hadn't ended. No rate was checked for a precursor of Mo, Ru or Hf, on a native oxide, or for any precursor on a layer.", "The layer is one packing in a small periodic cell, on an ideal slab, and a missing molecule repeats in every cell. A real layer has a range of gaps, and boundaries and dirt, and can spread aside to make room. A co-reactant can also change it, as by hydrolysing a silane's remaining ligands. So these numbers don't say whether a real film grows. No barrier in a layer has been checked against a measurement.", "Forty cases on layers were searched again, from another seed and with twice the effort. In r²SCAN+rVV10, 76 bound states moved by 0.06 eV on average (5% of the binding), and three were lower by 0.2 to 0.9 eV. 126 reactions' tops moved by 0.15 eV (13% of their mean distance from the gas's level): 12 were lower by 0.2 to 1.3 eV, and 14 higher by 0.2 to 1.0. Both searches share their potentials and their rules for sites, and can miss the same path.", "Outside the rates, energies are electronic ones, extrapolated to no smearing, with no zero-point, thermal or entropy terms and no spin–orbit coupling. They hold for this slab and coverage, and the slab's size wasn't varied for this case.", "These are calculated steps on ideal slabs, and no forecast of whether or where a film grows, even where the methods agree. A rule that we built on such steps called 22 of 50 published cases of selective deposition rightly (44%), where always saying “no selectivity” gets 25."], "on_the_layer_with_one_molecule_missing": {"the_layer_alone": {"room_above_the_roomiest_site_Å": 2.7, "work_function_eV": 4.01, "dipole_e_Å": 0.69}, "binding": {"value": {"quantity": "adsorption energy of the whole precursor, which is negative where it binds", "eV": {"r²SCAN+rVV10": -3.86, "optB88-vdW": -3.2, "rev-vdW-DF2": -3.05}, "agreement": "The slab's 3 methods with dispersion agree on the sign, and span 0.81 eV, or 21% of r²SCAN+rVV10's value."}, "held_by": "bonding of its O to the face's Mo, bonding of its Cl to the face's Mo, bonding of its Mo to the face's Mo and bonding of its Mo to an inhibitor's O", "shortest_distances_Å": {"its Cl to the face's Mo": 2.48, "its O to the face's Mo": 2.05}, "height_of_its_Mo_above_the_undisturbed_layer's_highest_heavy_atom_Å": -0.2, "bader_charge_of_the_bound_molecule_e": -1.48}, "reactions": [{"sort": "scission of its Mo–Cl bond", "equation": "MoOCl₄ → MoOCl₃* + Cl*"}, {"sort": "the reaction of a pose as DFT relaxed it", "equation": "MoOCl₄ → its products* (Mo–Cl parted)", "outcome": "A pose that the learned potential had reached from the gas, with springs keeping the precursor whole, reacted as DFT relaxed it. No barrier before that pose was searched for.", "values": [{"quantity": "reaction energy with all the products on the surface, from the layer and the gas apart", "eV": {"r²SCAN+rVV10": -4.43, "optB88-vdW": -3.82, "rev-vdW-DF2": -3.72}, "agreement": "The slab's 3 methods with dispersion agree on the sign, and span 0.71 eV, or 16% of r²SCAN+rVV10's value."}], "states": [{"state": "the products on the surface", "energy_eV": -4.43, "height_of_its_Mo_above_the_undisturbed_layer's_highest_heavy_atom_Å": -0.1, "bonded_neighbours_Å": {"Mo124": "O125 1.66, O109 2.03, O116 2.08, Cl129 2.30, Cl128 2.32, Mo70 3.12"}, "bader_charges_e": {"Mo124": 2.28}, "moments_muB": {"cell": 0.95, "Mo124": 0.78}, "work_function_eV": 4.68, "dipole_e_Å": 0.12}], "positions_Å": {"the products on the surface": "Mo68 4.24 11.26 12.71; Mo69 3.89 8.65 12.64; Mo70 3.39 5.87 12.59; Mo72 1.51 10.74 12.59; Mo73 1.14 8.07 12.65; Mo77 -1.12 10.22 12.73; Mo87 6.48 9.33 12.71; O109 4.38 6.98 13.96; O116 1.88 6.54 13.97; Mo124 3.19 6.70 15.59; O125 2.59 8.04 16.37; Cl126 4.89 9.72 14.68; Cl127 0.58 9.55 14.60; Cl128 5.15 6.23 16.74; Cl129 2.13 4.83 16.42"}}], "not_searched": ["No further reaction was searched, since in the learned potential the precursor reacts freely with the face itself."], "note_on_the_rates": "The bound precursor hardly leaves at these temperatures, so its metal is taken up however slowly it then reacts.", "rates": {"celsius": [250, 400, 550], "gas_pressure_Pa": 10, "log10_collisions_with_a_site_per_second": [4.2, 4.1, 4.1], "the_whole_molecule": {"vibrations": "estimated", "entropy_of_adsorption_J_per_mol_K_at_400_C_and_1_bar": -185, "desorption": {"log10_prefactor_per_second_at_400_C": 17.6, "arrhenius_activation_energy_eV_at_400_C": {"r²SCAN+rVV10": 3.73, "rev-vdW-DF2": 2.92, "optB88-vdW": 3.07}, "log10_rate_constant_per_second": {"r²SCAN+rVV10": [-18.4, -10.4, -5.3], "rev-vdW-DF2": [-10.6, -4.3, -0.3], "optB88-vdW": [-12.1, -5.4, -1.3], "spread": [7.8, 6.1, 5.0]}}, "log10_share_of_sites_taken_if_it_did_not_react": {"r²SCAN+rVV10": [0.0, 0.0, 0.0], "rev-vdW-DF2": [0.0, 0.0, 0.0], "optB88-vdW": [0.0, 0.0, 0.0], "spread": [0.0, 0.0, 0.0]}}, "reactions": [{"equation": "MoOCl₄ → MoOCl₃* + Cl*"}, {"equation": "MoOCl₄ → its products* (Mo–Cl parted)", "note": "No barrier was found on the path to its product, so its rate is an upper limit.", "vibrations": "estimated", "log10_chance_that_a_colliding_molecule_reacts_before_it_leaves": {"r²SCAN+rVV10": [0.0, 0.0, 0.0], "rev-vdW-DF2": [0.0, 0.0, 0.0], "optB88-vdW": [0.0, 0.0, 0.0], "spread": [0.0, 0.0, 0.0]}, "log10_rate_per_site_per_second_if_it_were_the_only_reaction": {"r²SCAN+rVV10": [4.2, 4.1, 4.1], "rev-vdW-DF2": [4.2, 4.1, 4.1], "optB88-vdW": [4.2, 4.1, 4.1], "spread": [0.0, 0.0, 0.0]}}]}}, "run_times": ["annealing of the layer with the learned potential PET-MAD and D3(BJ), 2 runs (123 to 130 atoms): 388 to 445 s each on 16 vCPUs (AMD EPYC).", "search for the precursor's poses on the layer with the learned potential PET-MAD and D3(BJ), 2 runs (129 to 136 atoms): 489 to 569 s each on 16 vCPUs (AMD EPYC).", "search for the precursor's reaction in the layer with the learned potential PET-MAD and D3(BJ), 2 runs (129 to 136 atoms): 1,361 to 1,439 s each on 16 vCPUs (AMD EPYC).", "r²SCAN+rVV10 relaxation of a molecule in the DFT code, with the learned potential PET-MAD choosing the steps (6 atoms): 19 s on 8 vCPUs (AMD EPYC).", "r²SCAN+rVV10 single point of a molecule in the DFT code, with a search for lower electronic states (6 atoms): 23 s on 8 vCPUs (AMD EPYC).", "r²SCAN+rVV10 relaxation, with the learned potential PET-MAD choosing the steps, 9 runs (123 to 136 atoms): 78 to 1,003 s each on 16 vCPUs (AMD EPYC, Intel Xeon).", "anneals by molecular dynamics, and relaxations with a learned potential, and not DFT, 4 runs (129 to 136 atoms): 138 to 152 s each on one shared H100.", "r²SCAN+rVV10 single point, with a search for lower electronic states, 10 runs (123 to 136 atoms): 1,208 to 2,398 s each on 16 vCPUs (AMD EPYC, Intel Xeon).", "r²SCAN+rVV10 relaxation, with the learned potential PET-MAD choosing the steps, 5 runs (129 to 136 atoms): 344 to 867 s each on 32 vCPUs (AMD EPYC, Intel Xeon).", "r²SCAN+rVV10 single point, with a search for lower electronic states, 7 runs (129 to 136 atoms): 321 to 1,864 s each on 32 vCPUs (AMD EPYC, Intel Xeon).", "r²SCAN+rVV10 search for a saddle in the DFT code, with the learned potential PET-MAD choosing the steps, 3 runs (129 to 136 atoms): 1,355 to 3,071 s each on 16 vCPUs (AMD EPYC, Intel Xeon).", "r²SCAN+rVV10 search for a saddle in the DFT code, with the learned potential PET-MAD choosing the steps, 2 runs (129 to 136 atoms): 2,162 to 8,170 s each on 32 vCPUs (AMD EPYC, Intel Xeon).", "rev-vdW-DF2 single point, with a search for lower electronic states, 2 runs (123 to 130 atoms): 651 to 819 s each on 16 vCPUs (AMD EPYC).", "optB88-vdW single point, with a search for lower electronic states, 2 runs (123 to 130 atoms): 790 to 914 s each on 16 vCPUs (AMD EPYC).", "rev-vdW-DF2 single point of a molecule in the DFT code, with a search for lower electronic states (6 atoms): 56 s on 8 vCPUs (Intel Xeon).", "optB88-vdW single point of a molecule in the DFT code, with a search for lower electronic states (6 atoms): 19 s on 8 vCPUs (AMD EPYC).", "rev-vdW-DF2 single point, with a search for lower electronic states, 8 runs (129 to 136 atoms): 261 to 857 s each on 32 vCPUs (AMD EPYC, Intel Xeon).", "optB88-vdW single point, with a search for lower electronic states, 8 runs (129 to 136 atoms): 329 to 1,076 s each on 32 vCPUs (AMD EPYC, Intel Xeon)."]}